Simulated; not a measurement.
{"formula": "CuZnP2O7", "space_group": "P-1", "property": "electric field gradients and quadrupole couplings", "method": {"name": "r²SCAN+U (U = 3 eV on Cu)", "program": "dft", "known_error": "In our tests on 74 crystals, none a known magnet or with a U, 83 quadrupole couplings lay typically 10% from the measured ones, but small ones can be far off, and in four salts with nearly degenerate d orbitals Fe's Mössbauer splittings were mostly 1.6 to 3 times too large."}, "notes": ["The gradients are for atoms at rest. Vzz is the tensor's principal value of largest size. A coupling is the size of eQVzz/h, for the isotope's tabulated quadrupole moment Q (Stone, IAEA, INDC(NDS)-0833, 2021). A site's number counts its element's sites in the structure's order.", "The gradients are those of the magnetic state, whose order, uneven filling of the orbitals or slight distortion can give a site a gradient or an asymmetry that the structure's symmetry forbids. Where it makes a site's atoms differ, the largest is given. An NQR line leaves out the hyperfine field of that order, which would split it.", "The remaining notes are on the crystal's structure and ground state.", "In our tests on ten oxides and oxychlorides of divalent Cu, the gap in r²SCAN with a U missed measured ones by 0.4 eV on average, and was from 1.0 too narrow to 0.4 too wide.", "r²SCAN+U can choose the wrong magnetic order, or give one to a crystal that really has none."], "caution": "Some of these results are doubtful; see the notes after them.", "structure": {"cell": {"a": 5.374, "b": 6.318, "c": 7.446, "alpha": 81.47, "beta": 88.33, "gamma": 71.89}, "sites": [["Cu", "2i", 0.2245, 0.3407, 0.3199], ["Zn", "2i", 0.1749, 0.8427, 0.8531], ["P", "2i", 0.2724, 0.3031, 0.8812], ["P", "2i", 0.3184, 0.8105, 0.4094], ["O", "2i", 0.1028, 0.5483, 0.8225], ["O", "2i", 0.104, 0.1493, 0.9265], ["O", "2i", 0.1447, 0.0481, 0.3334], ["O", "2i", 0.1949, 0.6314, 0.392], ["O", "2i", 0.417, 0.2277, 0.7013], ["O", "2i", 0.4128, 0.8033, 0.6036], ["O", "2i", 0.4635, 0.2854, 0.0307]], "relaxed_in": "r²SCAN+U (U = 3 eV on Cu)", "starting_structure": "a calculated one from the Alexandria database"}, "values": {"sites": {"Cu": {"Vzz_1e21_V_per_m2": -17.8, "asymmetry": 0.35, "Vzz_axis": "at 82° to its shortest bond (to O)", "isotope": "63Cu", "quadrupole_coupling_size_MHz": 94.5, "highest_NQR_line_MHz": 48.2}, "Zn": {"Vzz_1e21_V_per_m2": 4.68, "asymmetry": 0.5, "isotope": "67Zn", "quadrupole_coupling_size_MHz": 13.8, "highest_NQR_line_MHz": 3.96}, "P1": {"Vzz_1e21_V_per_m2": 5.57, "asymmetry": 0.27}, "P2": {"Vzz_1e21_V_per_m2": 5.86, "asymmetry": 0.28}, "O1": {"Vzz_1e21_V_per_m2": 9.43, "asymmetry": 0.85, "isotope": "17O", "quadrupole_coupling_size_MHz": 5.83, "highest_NQR_line_MHz": 1.58}, "O2": {"Vzz_1e21_V_per_m2": 9.08, "asymmetry": 0.78, "isotope": "17O", "quadrupole_coupling_size_MHz": 5.62, "highest_NQR_line_MHz": 1.54}, "O3": {"Vzz_1e21_V_per_m2": 9.55, "asymmetry": 0.65, "isotope": "17O", "quadrupole_coupling_size_MHz": 5.91, "highest_NQR_line_MHz": 1.66}, "O4": {"Vzz_1e21_V_per_m2": 10.8, "asymmetry": 0.38, "isotope": "17O", "quadrupole_coupling_size_MHz": 6.7, "highest_NQR_line_MHz": 1.96}, "O5": {"Vzz_1e21_V_per_m2": 14.3, "asymmetry": 0.28, "isotope": "17O", "quadrupole_coupling_size_MHz": 8.86, "highest_NQR_line_MHz": 2.62}, "O6": {"Vzz_1e21_V_per_m2": 9.4, "asymmetry": 0.94, "isotope": "17O", "quadrupole_coupling_size_MHz": 5.82, "highest_NQR_line_MHz": 1.56}, "O7": {"Vzz_1e21_V_per_m2": 9.87, "asymmetry": 0.45, "isotope": "17O", "quadrupole_coupling_size_MHz": 6.11, "highest_NQR_line_MHz": 1.77}}}, "ground_state": {"method": "r²SCAN+U", "program": "dft", "energy_above_hull_meV_per_atom": 0, "magnetic_order": "antiferromagnetic"}, "notes_on_the_results": {"notes": ["By Löwdin's projections, Cu's d orbitals hold 9.22 electrons, and dxy + dx²−y² − (dxz + dyz)/2 − dz² is −0.71, with z along the axis of Vzz. These counts move charge from anions to cations, so they compare only between sites with like neighbours, and to about 0.03 electron. A positive imbalance makes Vzz more positive, but uneven p orbitals, which aren't counted, often outweigh it.", "Where the asymmetry is near 1, Vzz's sign and axis say little.", "The remaining notes are on the crystal's structure and ground state.", "The electrons with a U may settle in several states, and this is the lowest that a search found in this cell."]}, "run_times": {"this_property": ["r²SCAN+U single point with electric field gradients (44 atoms, 96 k-points, spin-polarised): 73 s on 16 vCPUs (AMD EPYC).", "r²SCAN+U single point (44 atoms, 96 k-points, spin-polarised): 91 s on 16 vCPUs (AMD EPYC).", "Together these used 44 vCPU-minutes."]}}